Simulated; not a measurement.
{"formula": "Mg2Ag2Al", "space_group": "Immm", "property": "Bader charges", "method": {"name": "r²SCAN, with Bader's analysis of the density", "program": "our DFT code", "known_error": "In our tests on over 100 crystals, our DFT code's and VASP's mean charges of an element differed by 0.01 e in the median, and by about 0.3 e at most, in perchlorates, where our DFT code's match a calculation with all the electrons."}, "notes": ["A Bader charge is not an oxidation state: in a salt it's usually smaller, and in an alloy it also counts how the atoms share the space.", "Our own script averages the atoms' charges, and gives any maximum of the density on a bond between two like atoms of a non-metal or metalloid to those atoms.", "Electrons between the atoms, as in an electride, count as an atom's unless the density has a maximum there."], "structure": {"cell": {"a": 4.36, "b": 5.538, "c": 7.914}, "sites": [["Mg", "4i", 0, 0, 0.3107], ["Ag", "4g", 0, 0.2569, 0], ["Al", "2b", 0, 0.5, 0.5]], "relaxed_in": "r²SCAN", "starting_structure": "a calculated one from the Alexandria database"}, "values": {"mean_charges_e": {"Mg": 1.54, "Ag": -1.87, "Al": 0.67}, "mean_basin_volumes_Å3": {"Mg": 7.1, "Ag": 32.0, "Al": 17.4}}, "ground_state": {"method": "r²SCAN", "program": "our DFT code", "energy_above_hull_meV_per_atom": 64, "magnetic_order": "none"}, "notes_on_the_results": {"notes": ["The remaining notes are on the crystal's structure and ground state.", "The crystal's relaxation began in space group C2/m with 5 atoms in the primitive cell, and ended within 0.03 Å of the higher symmetry of space group Immm."]}, "run_times": {"this_property": ["Our DFT code, r²SCAN single point with Bader charges (5 atoms, 972 k-points): 38 s on 4 vCPUs (Intel Xeon)."]}}